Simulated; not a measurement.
{"formula": "MgF2", "space_group": "P4_2/mnm", "property": "the optical frequencies, with the atoms that move in each", "method": {"name": "lattice dynamics at Γ, starting from the crystal as relaxed in revPBE", "program": "our DFT code", "run_in": "revPBE", "as_run": ["Our DFT code calculated the vibrations at Γ by perturbation theory in revPBE, for the relaxed crystal."], "in_general": "The harmonic frequencies at the zone centre of the primitive cell are calculated in the ground state's own method and magnetic order, for a metal or an insulator. They leave out the longitudinal shift, anharmonicity and the rest of the zone, so they can't show that a crystal is stable. Against 15 or more crystals' measurements, r²SCAN's and HSE06's highest frequency was typically 2 or 3% off, more if soft. Our DFT code gives the force constants, or VASP the forces on displaced atoms, from which our own scripts take them. The scripts impose the crystal's symmetry and the acoustic sum rule, and find the modes."}, "notes": ["Our DFT code calculated the vibrations at Γ by perturbation theory in revPBE, for the relaxed crystal."], "structure": {"cell": {"a": 4.763, "c": 3.126}, "sites": [["Mg", "2a", 0, 0, 0], ["F", "4f", 0.3041, 0.3041, 0]], "relaxed_in": "revPBE", "starting_structure": "a measured one from the Crystallography Open Database"}, "values": {"lowest_optical_vibration_at_Γ_in_cm⁻¹": 99, "highest_vibration_at_Γ_without_the_longitudinal_shift_in_cm⁻¹": 471}, "notes_on_the_results": {"notes": ["Optical vibrations at Γ in cm⁻¹, each with the element that has the largest share of its kinetic energy: 99 (100% F), 198 (59% Mg), 237 (×2, 68% F), 260 (×2, 100% F), 289 (100% F), 352 (61% Mg), 353 (×2, 73% Mg), 356 (100% F), 373 (59% F), 406 (×2, 56% Mg), 471 (100% F). In a polar crystal these are the transverse frequencies.", "Each element's frequency in cm⁻¹, if one of its atoms moved in every primitive cell, all in step, with the other atoms held, as a root mean square over sites and directions: Mg 305 and F 290. That leaves out the forces between an atom and its own copies, the nearest 3.1 Å away, so an atom that moved alone could be far faster. The root mean square of all the frequencies at Γ, with the three acoustic ones as zero, is 295 cm⁻¹."]}, "run_times": {"this_calculation": ["Our DFT code, revPBE DFPT Γ-point phonons with their ground state (6 atoms, 128 k-points): 10 s on 4 vCPUs (Intel Xeon)."]}}